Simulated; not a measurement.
{"formula": "Sr3LaMn2Ti2O12", "space_group": "P1", "property": "magnetic ordering temperature, exchange couplings and magnons", "method": {"name": "r²SCAN+U (U = 1.7 eV on Mn and 1.4 eV on Ti) fit to collinear orders' energies, with a classical Monte Carlo", "program": "The DFT code and UppASD 6.0.2", "known_error": "On oxides and fluorides with a U it was mostly too low, and came within a quarter of the measured ordering temperature for 7 of 9 in our first test but only 1 of 11 in a second, where it gave 0.1 to 2 times the measured one, and it was far too high for a ferromagnetic iodide."}, "notes": ["These values belong to the calculated collinear order, which may well not be the real one, and another order would have others.", "The couplings are from the energies of collinear orders, with the relaxed crystal held. 21 runs were made, in cells of up to 80 atoms. The k-meshes have 12 to 24 points.", "The Curie–Weiss temperature is much rougher than an ordering temperature, and can have the wrong sign where couplings compete.", "A coupling's neighbours are the number of such pairs that an atom of its first site has, on average.", "With a U the couplings and magnons may still be too strong. Classical spins order too low, which can hide that in the temperature.", "An element's sites are numbered as they come in the structure.", "The remaining notes are on the crystal's structure and ground state.", "In our tests on oxides, the gap in r²SCAN with a U missed measured ones by 0.5 eV on average, and was about as often too wide as too narrow.", "r²SCAN+U can choose the wrong magnetic order, or give one to a crystal that really has none."], "caution": "Some of these results are doubtful; see the notes after them.", "values": {"neel_temperature_K": 23, "mean_field_temperature_K": 367, "curie_weiss_temperature_K": 305, "model_keeps_the_order": true, "magnon_bandwidth_meV": 111, "fastest_magnon_speed_km_per_s": 2.8, "mean_spins_with_what_they_induce_μB": {"Mn2": 3.0, "Mn1": 4.0}, "chief_couplings": [{"pair": "Mn2–Mn1", "distance_Å": 3.81, "neighbours": 1, "spins": "opposed", "J_meV": -2.5}, {"pair": "Mn2–Mn1", "distance_Å": 3.84, "neighbours": 1, "spins": "parallel", "J_meV": 3.4}, {"pair": "Mn2–Mn1", "distance_Å": 3.99, "neighbours": 1, "spins": "parallel", "J_meV": 87.6}, {"pair": "Mn2–Mn1", "distance_Å": 6.75, "neighbours": 1, "spins": "opposed", "J_meV": 0.6}, {"pair": "Mn2–Mn2", "distance_Å": 5.43, "neighbours": 2, "spins": "opposed", "J_meV": -1.7}, {"pair": "Mn2–Mn2", "distance_Å": 5.54, "neighbours": 2, "spins": "parallel", "J_meV": -3.1}, {"pair": "Mn2–Mn2", "distance_Å": 5.54, "neighbours": 2, "spins": "opposed", "J_meV": -2.0}, {"pair": "Mn1–Mn1", "distance_Å": 5.43, "neighbours": 2, "spins": "opposed", "J_meV": -1.3}]}, "structure": {"cell": {"a": 5.432, "b": 5.53, "c": 9.45, "alpha": 74.76, "beta": 73.45, "gamma": 60.73}, "sites": [["Sr", "1a", 0, 0, 0], ["Sr", "1a", 0.2491, 0.2543, 0.2511], ["Sr", "1a", 0.7498, 0.7519, 0.7455], ["La", "1a", 0.4994, 0.5058, 0.4966], ["Mn", "1a", 0.1235, 0.1271, 0.6229], ["Mn", "1a", 0.8724, 0.8827, 0.3745], ["Ti", "1a", 0.3743, 0.3755, 0.871], ["Ti", "1a", 0.6243, 0.6287, 0.1221], ["O", "1a", 0.014, 0.5139, 0.014], ["O", "1a", 0.0572, 0.9756, 0.4846], ["O", "1a", 0.2043, 0.2622, 0.7608], ["O", "1a", 0.2313, 0.7418, 0.2407], ["O", "1a", 0.2707, 0.7248, 0.7478], ["O", "1a", 0.5017, 0.9928, 0.9986], ["O", "1a", 0.5138, 0.0403, 0.5105], ["O", "1a", 0.5438, 0.477, 0.9903], ["O", "1a", 0.7013, 0.7793, 0.2677], ["O", "1a", 0.7381, 0.23, 0.7297], ["O", "1a", 0.749, 0.2656, 0.2568], ["O", "1a", 0.9784, 0.5251, 0.4941]], "relaxed_in": "r²SCAN+U (U = 1.7 eV on Mn and 1.4 eV on Ti)", "starting_structure": "a calculated one from the Materials Project"}, "ground_state": {"method": "r²SCAN+U", "program": "dft", "energy_above_hull_meV_per_atom": 10, "magnetic_order": "antiferromagnetic", "kind_of_order_is_decided_in_this_method": null}, "notes_on_the_results": {"notes": ["They are fitted to E = −Σ J e·e over pairs of unit vectors, so a positive J favours parallel spins. There are 12 couplings, out to 6.7 Å, which take in those of longer bonds. Of the couplings, 4 are too small to tell from none, and taken as none. The fit has no separate term for one bond within that reach, at 6.73 Å, so its coupling is either missing or taken in by others. The fit misses the energies by 0.37 meV per spin, where those energies span 96 meV per spin.", "All of one atom's couplings add up to: Mn2 +94.1, Mn1 +95.5 meV. In such a sum each counts as positive where it favours this order. In the model, parallel spins lie 6.9 meV per spin above this order, with the structure held.", "In the model this order is stable against every small turn, so no spiral, canting or other order lies lower.", "In one direction its order has next to no stiffness, since its layers or chains are hardly coupled or since couplings cancel, and a lone layer or chain of such spins never quite orders. So the Monte Carlo's figure is only an estimate: the temperature at which the order spreads across the finite sample that was simulated, or across one of its layers. Whether and where the real crystal orders would depend on its anisotropy and on quantum fluctuations, which are left out.", "The magnons are from linear spin-wave theory without anisotropy. The long waves' speed in the slowest direction couldn't be settled.", "With the same couplings, quantum spins that all had one S would have mean-field and Curie–Weiss temperatures (S + 1)/S times as large as these classical ones. But the model's moments differ in size, and if the real spins do too, no such factor holds.", "The remaining notes are on the crystal's structure and ground state.", "Whether the kind of order is decided isn't given, since it didn't pass our checks.", "The crystal's relaxation began in space group Cm with 20 atoms in the primitive cell, and didn't keep that symmetry.", "The pattern of the opposed spins is in doubt, since the order that was lowest in rougher runs seems to lack a change of structure by which the ground state gained."]}, "run_times": {"this_property": ["r²SCAN+U single point, 21 runs (spin-polarised): from 28 s (40 atoms, 24 k-points) to 80 s (80 atoms, 12 k-points) on 16 vCPUs (AMD EPYC), summing to 20 min.", "UppASD, classical Heisenberg Monte Carlo temperature scan with the model's ground state and spin waves, 2 runs (4 spins and 16 couplings per cell, supercells of some thousands of spins): 96 s to 6.3 min each on 16 vCPUs (AMD EPYC).", "Together these used 7.6 vCPU-hours."]}}